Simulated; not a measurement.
{"formula": "Sr4Bi2O", "space_group": "I4/mmm", "property": "quasiparticle band gap", "method": {"name": "G₀W₀ from r²SCAN, without phonons or spin–orbit coupling, but for the values that name the coupling", "program": "dft", "known_error": "In our tests on nine simple compounds of Tl, Pb or Bi, G₀W₀ from r²SCAN was 0.3 eV too wide on average with spin–orbit coupling."}, "notes": ["For the gap with spin–orbit coupling, each band edge is moved as the coupling moves it in r²SCAN.", "The DFT code gives the quasiparticle levels, and our own scripts extrapolate them in plane waves and k-points and interpolate them onto a denser mesh of k-points.", "Coordinates of k are in the reciprocal axes of the conventional cell."], "structure": {"cell": {"a": 5, "c": 17.445}, "sites": [["Sr", "4c", 0, 0.5, 0], ["Sr", "4e", 0, 0, 0.1668], ["Bi", "4e", 0, 0, 0.361], ["O", "2a", 0, 0, 0]], "relaxed_in": "r²SCAN+rVV10", "starting_structure": "a calculated one from the Open Quantum Materials Database"}, "values": {"band_gap_eV": 1.89, "gap_type": "indirect", "valence_top_at": "Γ", "conduction_bottom_at": "zone-boundary point k = (0, 0, 1)", "least_direct_gap_eV": 2.03, "least_direct_gap_at": "near k = (0, 0, 0.44)", "numerical_error_eV": 0.06, "quasiparticle_weight_at_valence_top": 0.78, "quasiparticle_weight_at_conduction_bottom": 0.78, "gap_between_the_same_states_in_r²SCAN_eV": 1.24, "gap_between_the_same_states_with_bare_exchange_eV": 5.9, "band_gap_with_spin_orbit_eV": 1.38, "least_direct_gap_with_spin_orbit_eV": 1.52}, "ground_state": {"method": "r²SCAN+rVV10", "program": "dft", "energy_above_hull_meV_per_atom": 0, "band_gap_eV": 1.22, "band_gap_with_spin_orbit_eV": 0.71, "magnetic_order": "none"}, "notes_on_the_results": {"notes": ["G₀W₀ starts from r²SCAN without rVV10, whose gap on this structure is 1.24 eV.", "On 72 k-points, with the screening and the empty bands cut off at 100 eV, G₀W₀'s gap is an unconverged 1.73 eV. Extrapolating the mesh, from 32 and 72 points, changes that by +0.01 eV. Extrapolating the basis, by runs with harder PAW files and cutoffs of up to 260 eV on a coarser mesh, and by a remainder that is fitted to higher cutoffs in small cells, changes it by +0.14 eV. The numerical error is about ±0.06 eV, mostly from the basis."]}, "run_times": {"this_property": ["G₀W₀@r²SCAN quasiparticle energies with their ground state, 4 runs (7 atoms): from 11 s (2×2×2 k-mesh, 533 bands, 100 eV screening cutoff) to 38 s (2×2×2 k-mesh, 1,095 bands, 165 eV screening cutoff) on 4 vCPUs (AMD EPYC), summing to 93 s.", "G₀W₀@r²SCAN quasiparticle energies with their ground state, 2 runs (7 atoms): 24 s (72 k-points, 533 bands, 100 eV screening cutoff) and 44 s (2×2×2 k-mesh, 2,122 bands, 260 eV screening cutoff) on 16 vCPUs (AMD EPYC).", "r²SCAN+rVV10 single point with band energies (7 atoms, 75 k-points, bands at 15 k-points): 6 s on 4 vCPUs (AMD EPYC).", "r²SCAN single point, 2 runs (7 atoms): 9 s (75 k-points) and 10 s (243 k-points) on 4 vCPUs (AMD EPYC).", "r²SCAN single point with band energies, 4 runs (7 atoms, 75 k-points): from 5 s (bands at 6 k-points) to 10 s (bands at 50 k-points) on 4 vCPUs (AMD EPYC), summing to 28 s.", "r²SCAN+SOC single point with band energies (7 atoms, 75 k-points, with a search for the band edges over many further k-points): 8 s on 16 vCPUs (AMD EPYC).", "Together these used 30 vCPU-minutes."]}}